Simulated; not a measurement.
{"formula": "KSrInBr6", "space_group": "P-31c", "property": "electric field gradients and quadrupole couplings", "method": {"name": "r²SCAN+rVV10", "program": "dft", "known_error": "In our tests on 74 crystals, 83 quadrupole couplings of various elements lay typically 10% from the measured ones, and within 25% four times in five, though small ones can be far off."}, "notes": ["The gradients are for atoms at rest. Vzz is the tensor's principal value of largest size. A coupling is the size of eQVzz/h, for the isotope's tabulated quadrupole moment Q (Stone, IAEA, INDC(NDS)-0833, 2021).", "Spin–orbit coupling is left out, which can move the gradients at and beside In. In our tests it moved some heavy elements' by next to nothing, and Bi's in Bi₂Se₃ by over half.", "The remaining notes are on the crystal's structure and ground state.", "The gap of a halide in r²SCAN+rVV10 is typically 25 to 35% too narrow, by our tests."], "structure": {"cell": {"a": 7.474, "c": 13.27}, "sites": [["K", "2b", 0, 0, 0], ["Sr", "2c", "1/3", "2/3", 0.25], ["In", "2d", "2/3", "1/3", 0.25], ["Br", "12i", 0.0353, 0.3817, 0.6307]], "relaxed_in": "r²SCAN+rVV10", "starting_structure": "a calculated one from the Alexandria database"}, "values": {"sites": {"K": {"Vzz_1e21_V_per_m2": 0.078, "asymmetry": 0.0, "isotope": "39K", "quadrupole_coupling_size_MHz": 0.114, "highest_NQR_line_MHz": 0.057}, "Sr": {"Vzz_1e21_V_per_m2": 2.46, "asymmetry": 0.0, "isotope": "87Sr", "quadrupole_coupling_size_MHz": 18.2, "highest_NQR_line_MHz": 3.03}, "In": {"Vzz_1e21_V_per_m2": -0.45, "asymmetry": 0.0, "isotope": "115In", "quadrupole_coupling_size_MHz": 8.32, "highest_NQR_line_MHz": 1.39}, "Br": {"Vzz_1e21_V_per_m2": 23.7, "asymmetry": 0.4, "Vzz_axis": "towards a neighbouring In", "isotope": "79Br", "quadrupole_coupling_size_MHz": 177, "highest_NQR_line_MHz": 90.9}}}, "ground_state": {"method": "r²SCAN+rVV10", "program": "dft", "energy_above_hull_meV_per_atom": 39, "magnetic_order": "none"}, "notes_on_the_results": {"notes": ["By Löwdin's projections, Br's p orbital along the axis of Vzz holds 1.67 electrons, and the two across it 1.89 each on average. These counts move charge from anions to cations, so they compare only between sites with like neighbours, and to about 0.03 electron. In our tests such counts followed large changes of a gradient, but not always those of about 10%."]}, "run_times": {"this_property": ["r²SCAN+rVV10 single point with electric field gradients (18 atoms, 75 k-points): 5 s on 16 vCPUs (AMD EPYC).", "r²SCAN+rVV10 single point (18 atoms, 75 k-points): 16 s on 16 vCPUs (Intel Xeon).", "Together these used 5.6 vCPU-minutes."]}}